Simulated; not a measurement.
{"title": "A matched pair for the selective deposition of Ru: Ru(PhEt)(Et-chd), with no inhibitor, on Ru(0001) and on Al₂O₃", "precursor": "Ru(PhEt)(Et-chd) [(1-ethyl-1,4-cyclohexadiene)(ethylbenzene)ruthenium]", "co-reactant": "H₂ [hydrogen]", "series": ["Selective deposition: each precursor, with no inhibitor, on two surfaces. The first is bare Ru(0001), and the second is amorphous Al₂O₃ with 7.2 OH per nm²", "Selective deposition: Ru(PhEt)(Et-chd) [(1-ethyl-1,4-cyclohexadiene)(ethylbenzene)ruthenium], with no inhibitor, on two surfaces. The first is bare Ru(0001), and the second is each member in turn"], "method": "Plane-wave PAW DFT, on periodic slabs. Learned potentials quenched any glass and proposed the poses and paths, and r²SCAN+rVV10 refined the lowest, so it gives the structures, bond lengths and charges. The other functionals' energies are single points on those structures, with hybrids only where the slab has a gap. A lower pose or path may exist, and only a few sorts of first reaction were searched.", "known_errors": "Such calculations failed our test of whether they predict a measured selectivity. A kinetic rule, which we fixed beforehand, turned their energies into a call of growth on one surface, on the other, or with no selectivity. It was right for 22 of 50 published cases (44%), where always saying “no selectivity” is right for 25. Of the 25 selective cases it got 6 and had 3 backwards, and it called 9 of the other 25 selective. Where all the functionals agreed it was right for 19 of 38. On 24 further cases it got 11, as does that same guess. This tests the slabs, the energies and that rule together, and says nothing of any one energy's accuracy. The simpler comparisons of rates that are given here weren't tested themselves, and neither they nor the methods' agreement should be read as a forecast of whether or where a film grows. Each surface is one small, ideal patch, which is taken to stay as it is. A rate is that of the most reactive site that was found, however scarce, so a face with few such sites can seem as reactive as one with many. Steps, grain boundaries, dirt, later reactions, the precursor's decomposition in the gas and the growth of nuclei are left out, so a ratio of first steps' rates isn't a film's selectivity. This method's transition states missed our check against measurements: r²SCAN+rVV10 put 18 of 19, mostly of small molecules on silicon and metals, lower against the gas than experiments do, and was off by 0.38 eV on average (76% of their mean size, or 3.7 decades in a rate at 250 °C), and rev-vdW-DF2 by 0.30 eV (59%). A second check judged r²SCAN+rVV10's mean errors by pass marks that we fixed beforehand. Its measurements are mostly of small molecules, and its desorptions mostly of weakly bound ones, near 200 K. The 55 free-energy barriers to desorption from metals were 22% off, mostly too high, which passes, but is no better than guessing one value for all (rev-vdW-DF2 was 30% off, mostly too low, and misses). Without Au and Ag r²SCAN+rVV10's error is 32%, which would miss. The 31 on bare oxides and graphite were 18% off, which passes (rev-vdW-DF2 was 29% off, and misses). The 20 prefactors of desorption were 1.5 decades off, mostly too high, which only just passes, but is no better than guessing one value for all. The 16 free-energy barriers to a first reaction on metals were 26% off, mostly too low, which misses (rev-vdW-DF2 was 26% off, mostly too low, and misses). The 14 free-energy barriers to a layer's decomposition on metals were 51% off, mostly too high, which misses, and is no better than guessing one value for all (rev-vdW-DF2 was 50% off, and misses). The worst was four times too high, in a perfect layer that left its fragments no free site, and 3 more layers gave no value. The 10 chances that a precursor reacts at a collision were 4.2 decades off, too high in 8, which misses, and is no better than guessing one value for all (rev-vdW-DF2 was 4.0 decades off, too high in 8, and misses). About half of those references are our estimates from the dose that saturates a face, whereas the calculation is for its best site. The 12 chances that H₂ or CH₄ reacts at a collision with a metal were 1.6 decades off, too high in 12, which passes (rev-vdW-DF2 was 1.0 decades off, too high in 10, and passes). The 43 full layers' densities were 27% off, which misses. On metals the outcome was right for 42 of 43 molecules that react on heating, and 18 of 27 that leave whole, which misses. Another 5 of its slowest cases hadn't ended. No rate was checked for a precursor of Mo, Ru or Hf, on a native oxide, or for any precursor on a layer. The Al₂O₃ slab isn't in its lowest form. The values here count from the slab as it was prepared, unless they say otherwise.", "definitions": "Energies are electronic ones, in eV, with no zero-point term. A binding energy, a top and a reaction energy count from the surface and the molecule apart, and are negative where they lie lower. A reaction's top is its highest saddle, or what stands in for one, and its products may lie higher still. Its barrier is that top above the whole molecule's bound state, as it's given. No barrier was searched between that state and the gas or a path's start, so the desorption barrier is taken as the binding's size. A reaction's values are those of the site where its path was followed, and its product may lie lower at another. A table of the fastest reaction's rates takes each method's own fastest at each temperature. A star marks what is bound to the surface, and ·H a molecule or ligand that has taken up a hydrogen.", "rates": {"about": "Rates are by transition-state theory, from each named method's energies on r²SCAN+rVV10's structures, with a value for each temperature. The spread is the range of the methods' logarithms. rev-vdW-DF2 and optB88-vdW are close kin, so their agreement shows little. Gases are ideal, with their translation, rigid rotation, symmetry number and spin. Calculated vibrations are r²SCAN+rVV10's harmonic ones, of the whole molecule and of the surface's light atoms that it engages. A small imaginary one counts as real, and any under 50 cm⁻¹ is raised to that. Estimated vibrations come from a rule of ours, which turns a gas's rigid motions into soft vibrations and is fitted to calculated ones, so their prefactors are only typical ones. On 919 calculated states, most of them outside that fit, it misses the free energy's thermal part by 12% on average (about 13-fold in a rate at 280 °C), and by far more with bulky ligands, so it's shifted to match a like calculated state where there is one. Where H₂ meets a precursor's fragment, the estimate for a top or an added product is instead the median of the like calculated ones, which misses those by 7% on average. Every site is taken to cover 0.2 nm², to match the calculated one, to ignore its neighbours and to trap each molecule that strikes it while it's empty. Desorption follows from that by detailed balance. “At once” marks a constant over kT/h, about 10¹³ s⁻¹, where this theory fails and no spread is given. A reaction's rate is how fast an unreacted site is converted for good, if that were its only reaction. A product can fall back until its by-product leaves, or until a further step uses it up, which is assumed to take a second. Only the time that a site spends unreacted is counted, so a rate can exceed that step's. An H atom that splits off an arriving molecule on a metal is assumed not to return. The rate includes the wait for a molecule, so it can't exceed the collisions, and methods that all reach that limit may still differ on the barrier. Tunnelling, other conformers and a weakly bound molecule's free gliding are left out, so the spread isn't the whole error. These are single steps on an ideal face, and not rates of growth.", "celsius": [150, 250, 350], "pressures_Pa": {"precursor": 10, "co-reactant": 100}}, "surfaces": {"Ru(0001)": {"is": "bare Ru(0001)", "work_function_eV": {"r²SCAN+rVV10": 5.15}}, "Al₂O₃": {"is": "amorphous Al₂O₃ with 7.2 OH per nm²", "note": "This is one patch of 1.1 nm² of one glass, whose sites differ from each other and from other patches'.", "slab's_band_edges_from_the_vacuum_eV": {"r²SCAN+rVV10": {"highest_filled": -6.72, "lowest_empty": -2.14}, "HSE06-D3(BJ)": {"highest_filled": -7.6, "lowest_empty": -1.92}}}}, "precursor_on_the_clean_surfaces": {"Ru(0001)": {"cell": "1.01 nm², 64 atoms before the gas, 3×3 k-points and 510 eV", "doubts": ["Some of these results are doubtful; see the notes after them."], "whole_molecule": {"held_by": "4 bonds between its Ru and the face's Ru and 4 bonds between its C and the face's Ru", "shortest_distances_Å": {"its Ru to the face's Ru": 2.38, "its C to the face's Ru": 2.14}, "its_most_stretched_bond": "Ru–C, by 91%", "bader_charge_of_the_bound_molecule_e": -0.54, "binding_energy_eV": {"r²SCAN+rVV10": -3.4, "rev-vdW-DF2": -2.82, "optB88-vdW": -2.79, "spread": "0.61 eV (18%)"}, "vibrations": "calculated", "desorption": {"log10_prefactor_per_second_at_250_C": 18.6, "log10_rate_constant_per_second": {"r²SCAN+rVV10": [-23.3, -15.2, -9.8], "rev-vdW-DF2": [-16.3, -9.6, -5.1], "optB88-vdW": [-16.0, -9.3, -4.9], "spread": [7.3, 5.9, 4.9]}}}, "fastest_reaction_by_r²SCAN+rVV10_at_250_C": {"equation": "Ru(PhEt)(Et-chd) → Ru(PhEt)* + Et-chd*", "doubts": ["Some of these results are doubtful; see the notes after them."], "sort": "scission of its Ru–Et-chd bond", "lengths_at_its_top_Å": {"Ru–C, parting": 2.86}, "bader_charge_of_the_gas's_atoms_at_its_end_e": -0.43, "barrier_eV": {"r²SCAN+rVV10": 1.29, "rev-vdW-DF2": 1.16, "optB88-vdW": 0.97, "spread": "0.32 eV (25%)"}, "reaction_energy_eV": {"r²SCAN+rVV10": -4.92, "rev-vdW-DF2": -4.2, "optB88-vdW": -4.24, "spread": "0.72 eV (15%)"}, "vibrations": "calculated", "log10_prefactor_per_second_at_250_C": 14.5, "notes_on_the_results": {"doubts": ["Its saddle is that of one stage of the reaction, and wasn't joined to the reactants and the product, so a higher one may lie on the way.", "On its path the molecule comes near its periodic image, so the values include that contact."]}}, "notes_on_the_results": {"doubts": ["The bound molecule comes within 2.3 Å of its periodic image, so its energy includes that contact.", "The bound molecule has a bond far longer than in the gas (Ru–C, by 91%), so it's only loosely called whole. Its binding, and the barriers that count from it, are those of a molecule that has already opened or partly come apart."]}}}, "co_reactant_on_the_clean_surface": {"Ru(0001)": {"cell": "1.01 nm², 64 atoms before the gas, 3×3 k-points and 510 eV", "doubts": ["Some of these results are doubtful; see the notes after them."], "whole_molecule": {"held_by": "2 bonds between its H and the face's Ru", "shortest_distances_Å": {"its H to the face's Ru": 1.7}, "its_most_stretched_bond": "H–H, by 28%", "bader_charge_of_the_bound_molecule_e": -0.07, "binding_energy_eV": {"r²SCAN+rVV10": -0.68, "rev-vdW-DF2": -0.51, "optB88-vdW": -0.43, "spread": "0.25 eV (37%)"}, "vibrations": "calculated", "desorption": {"log10_prefactor_per_second_at_250_C": 14.7, "log10_rate_constant_per_second": {"r²SCAN+rVV10": [7.1, 8.5, 9.5], "rev-vdW-DF2": [9.1, 10.2, 10.9], "optB88-vdW": [10.1, 11.0, 11.6], "spread": [3.0, 2.5, 2.1]}}}, "fastest_reaction_by_r²SCAN+rVV10_at_250_C": {"equation": "H₂ → H* + H*", "doubts": ["Some of these results are doubtful; see the notes after them."], "sort": "scission of its H–H bond", "lengths_at_its_top_Å": {"H–H, parting": 1.17}, "bader_charge_of_the_gas's_atoms_at_its_end_e": -0.56, "barrier_eV": {"r²SCAN+rVV10": 0.02, "rev-vdW-DF2": 0.03, "optB88-vdW": 0.04, "spread": "0.02 eV"}, "top_eV": {"r²SCAN+rVV10": -0.66, "rev-vdW-DF2": -0.48, "optB88-vdW": -0.38, "spread": "0.28 eV (42%)"}, "reaction_energy_eV": {"r²SCAN+rVV10": -1.38, "rev-vdW-DF2": -1.17, "optB88-vdW": -1.04, "spread": "0.34 eV (25%)"}, "vibrations": "calculated", "notes_on_the_results": {"doubts": ["By r²SCAN+rVV10 at 250 °C its H could return within a second, so its rate holds only if that H is carried off."]}}, "log10_rate_of_the_fastest_reaction_per_site_per_second": {"r²SCAN+rVV10": [6.3, 6.2, 6.2], "rev-vdW-DF2": [6.3, 6.2, 6.2], "optB88-vdW": [6.3, 6.2, 6.2], "spread": [0.0, 0.0, 0.0]}, "notes_on_the_results": {"doubts": ["The bound molecule has a bond far longer than in the gas (H–H, by 28%), so it's only loosely called whole."]}}}, "co_reactant_on_what_the_precursor_leaves_at_250_C": {"Al₂O₃": {"the_fragment": "It's the product of O–H* + Ru(PhEt)(Et-chd) → O–Ru(PhEt)(Et-chd·H)*. The fragment is taken as given. By r²SCAN+rVV10 at 250 °C and 10 Pa it forms at 10^-6.0 s⁻¹ for each site, and falls back at 10^7.9 s⁻¹. ·H₂ marks a ligand that has taken up two hydrogens. An atom that is called the face's may be the fragment's.", "whole_molecule": {"held_by": "no bond or hydrogen bond, going by distances", "shortest_distances_Å": {"its H to the face's Al": 3.3}, "bader_charge_of_the_bound_molecule_e": 0.0, "binding_energy_eV": {"r²SCAN+rVV10": -0.11, "rev-vdW-DF2": -0.11, "optB88-vdW": -0.15, "HSE06-D3(BJ)": -0.13, "ωB97M-V": -0.13, "spread": "0.04 eV (36%)"}, "vibrations": "calculated", "desorption": {"log10_prefactor_per_second_at_250_C": 12.8, "log10_rate_constant_per_second": {"r²SCAN+rVV10": [12.6, 12.7, 12.7], "rev-vdW-DF2": [12.5, 12.6, 12.6], "optB88-vdW": [12.1, 12.2, 12.3], "HSE06-D3(BJ)": [12.3, 12.4, 12.5], "ωB97M-V": [12.3, 12.4, 12.5], "spread": [0.5, 0.5, 0.4]}}}, "fastest_reaction_by_r²SCAN+rVV10_at_250_C": {"equation": "Ru(PhEt)(Et-chd·H)* + H₂ → Ru(Et-chd·H)(H₂)* + PhEt, with further changes of bonds", "doubts": ["Some of these results are doubtful; see the notes after them."], "sort": "displacement of the fragment's PhEt", "lengths_at_its_top_Å": {"Ru–C, parting": 3.9, "Ru–H, forming": 2.19}, "reaction_energy_with_the_by_product_in_the_gas_eV": {"r²SCAN+rVV10": 0.01, "rev-vdW-DF2": 0.11, "optB88-vdW": 0.21, "HSE06-D3(BJ)": -0.02, "ωB97M-V": 0.19, "spread": "0.23 eV"}, "vibrations": "calculated", "log10_prefactor_per_second_at_250_C": 11.7, "notes_on_the_results": {"doubts": ["Its saddle is that of one stage of the reaction, and wasn't joined to the reactants and the product, so a higher one may lie on the way.", "Bonds other than its own changed too, and the energies include that."]}}, "other_reactions": [{"equation": "Ru(PhEt)(Et-chd·H)* + H₂ → RuH(PhEt)(Et-chd·H)* + H*, with that H on an atom that held the fragment", "doubts": ["Some of these results are doubtful; see the notes after them."], "notes_on_the_results": {"doubts": ["Bonds changed as its surface was relaxed, so that may differ from its description.", "At its path's end the fragment's metal has lost its last bond to the face, which the equation doesn't show."]}}, {"equation": "Ru(PhEt)(Et-chd·H)* + H₂ → RuH(PhEt)* + Et-chd·H₂", "doubts": ["Some of these results are doubtful; see the notes after them."], "r²SCAN+rVV10": {"reaction_energy_with_the_by_product_in_the_gas_eV": -0.99}, "notes_on_the_results": {"doubts": ["A stretch of its way has no located saddle, and a higher one may lie there."]}}]}}, "comparison": {"about": "These are calculated steps on ideal slabs, and no forecast of whether or where a film grows, even where the methods agree. A rule that we built on such steps called 22 of 50 published cases of selective deposition rightly (44%), where always saying “no selectivity” gets 25. What follows comes from the same states as the rates above. The precursor's uptake is how often an empty site gains it for at least a second. Where the bound molecule stays that long, every collision is assumed to count, less any that a calculated saddle before that state turns back. Otherwise it's the collisions times the chance of its likeliest reaction that leaves its central atom there. It has a range where a product can fall back or carry that atom off, or where the whole molecule, if it ignored its neighbours, would fill most sites but leaves within a second, as the further step that uses that state up takes a second or no time. Where r²SCAN+rVV10 has a by-product leave within that second, its calculated exit is the further step, and gives no range.", "log10_of_the_precursor's_uptake_on_Ru(0001)_over_that_on_Al₂O₃": {"r²SCAN+rVV10": ["11.0 to 17.5", "10.1 to 18.0", "9.5 to 17.8"], "rev-vdW-DF2": ["13.1 to 20.0", "11.8 to 20.0", "10.9 to 18.8"], "optB88-vdW": ["0.0 to 15.1", "7.8 to 16.1", "7.6 to 15.6"], "spread": [13.1, 4.0, 3.3]}, "at_250_C": "By r²SCAN+rVV10, on Ru(0001) the precursor binds by 3.4 eV and stays, and is assumed to be taken up at every collision, which is an upper limit, as any barrier on its way in is left out. On Ru(0001) its bound state already has a bond far longer than in the gas, and so is partly reacted. On Al₂O₃ the precursor is taken up by reacting (O–H* + Ru(PhEt)(Et-chd) → O–Ru(PhEt)(Et-chd·H)*), at under 10^-10 s⁻¹, or at about 10^-6 s⁻¹ if that product, which can fall back, is used up at once. On Al₂O₃ that reaction may have an easier way than the one that is given, so the rate may be too low. Its calculated uptake is at least tenfold faster on Ru(0001) by all 3 methods."}}